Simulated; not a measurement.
{"fragment": "AlClI", "formula": "AlClI", "face": "Ni₂Al₃(10-11)", "about": "Part of a network of reactions for the thermal atomic layer deposition of Ni2Al3 on itself. The slab was cut from the crystal at rev-vdW-DF2's lattice (a = 4.023, c = 4.895 Å), and is 8.5 Å thick, with its lowest 56% of atoms held and Al outermost. In rev-vdW-DF2 it had the lowest surface energy of 27 endings of 9 low-index faces that aren't polar, each in its smallest cell, at chemical potentials midway between those of the film's equilibria with its two neighbouring solids. In rev-vdW-DF2's tests of this slab with Cl, CO and an adatom, a finer k-mesh than the energies' moved an energy of adsorption by up to 0.01 eV (0.9%), a wider cell (where the site was the same) by 0.01 eV (0.9%), and more held layers by 0.04 eV (2.9%), where the percentages are of those energies' mean size.", "method": "Plane-wave PAW DFT. rev-vdW-DF2 made the structures and vibrations, from starts that learned potentials proposed, and r²SCAN+rVV10, optB88-vdW and RPBE are single points on those structures. optB88-vdW is close kin to rev-vdW-DF2, so their agreement shows little, and RPBE has no dispersion, so it binds large fragments too weakly. A star marks what is adsorbed. Each fragment is alone in its cell on a clean face, where a film that grows is crowded and rough. Energies are electronic, with no zero-point energy unless they say so. The slab is Al60Ni30, with its lowest 50 atoms held, in a cell of 1.21 nm² by 25 Å, with a dipole correction. Its k-mesh is 2×2 shifted for structures and 3×3 for energies, which are extrapolated from a Gaussian smearing of 0.2 eV. Each energy had a search for lower electronic states. rev-vdW-DF2's also tested for a magnet, and the other methods have spin only where it found one. Free molecules and solids were relaxed in rev-vdW-DF2 too, in cells and meshes of their own, and each method has one cutoff for them and the slab. Atoms count as bonded within 1.22 times the sum of their covalent radii plus 0.1 Å, and hollows of different stacking aren't told apart. Wavenumbers are with the slab held still, so by the reduced mass the stretch of a bond to one of its atoms is too low, by up to about half where that atom is much the lighter.", "search": "The learned potential PET-MAD relaxed 112 starts, which were made by docking it at random sites. It then tried 64 changes to the lowest. Another learned potential relaxed 144 more starts. DFT relaxed 5 of the proposed structures.", "known_errors": ["Against 9 binding energies of H, O and small molecules on Ru, Rh and Ir, derived from measurements, the mean absolute error was 0.33 eV (29% of the mean size) in rev-vdW-DF2, 0.49 (43%) in r²SCAN+rVV10, 0.33 (29%) in optB88-vdW and 0.29 (25%) in RPBE. In rev-vdW-DF2, all of them were too strong. RPBE's error is mostly that of NH₃ and two alkanes, which it binds too weakly or not at all. In rev-vdW-DF2, 7 differences between them of over 0.2 eV (0.61 on average) were 25% off, and 100% had the right sign. So rev-vdW-DF2 missed our pass mark (0.2 eV and 25%, with differences under 50% off and 85% right in sign). Trends between faces are barely tested. No measured case had a halogen, a precursor or a large ligand, or was on Mo or a compound.", "In all 26 whole reactions that were checked against tabulated enthalpies (of metal halides, carbonyls and RuO₄), all four methods put the way from the gaseous precursor to the film too far uphill, by a mean 1.6 to 1.9 eV a molecule (47% to 57% of the mean size). Their spread doesn't show this error, and how it's shared among the steps is unknown.", "A random 75 early fragments were searched again, about three times as hard and from another seed. In rev-vdW-DF2 that found a state over 0.1 eV lower (3% of a mean formation energy) in 6 of them, by at most 0.8 eV. The larger ones among them had had about 50 to 65 starts on PET-MAD, where later ones have 112."], "first_starts_that_became_something_else_on_PET-MAD": {"AlCl* + I*": 25, "AlI* + Cl*": 3, "Al* + Cl* + I*": 1}, "formation_energy_eV": {"reaction": "Al(solid) + HCl(g) + HI(g) → AlClI* + H2(g)", "rev-vdW-DF2": -3.5, "r²SCAN+rVV10": -3.52, "optB88-vdW": -3.77, "RPBE": -3.0, "range": "0.77 eV, 22% of their mean size (0.27 eV without RPBE)", "signs": "agree"}, "in_rev-vdW-DF2": {"bonded": "Al to 2 Al; I to 1 Al", "bonds_to_the_slab_Å": {"Al1–Al(s)": [2.63, 2.63], "I3–Al(s)": [2.77]}, "own_bonds_Å": {"Al1–Cl2": 2.13, "Al1–I3": 2.79}, "bader_charge_e": -0.79, "bader_charges_e": {"Al1": 0.77, "Cl2": -0.82, "I3": -0.73}, "work_function_eV": {"clean": 3.87, "with_it": 4.71}, "largest_move_of_a_slab_atom_Å": 0.46, "poses_and_their_eV_above_it_on_the_structures_mesh": [["Al to 2 Al; I to 1 Al", 0.0], ["Al to 2 Al; I to 1 Al", 0.05], ["Al to 4 Al; I to 1 Al", 0.06], ["Al to 4 Al; Cl to 1 Al", 0.13], ["Al to 4 Al; Cl to 1 Al; I to 1 Al", 0.17]], "structure_Å": "Al1 0.00 0.00 2.37; Cl2 -0.18 1.03 4.23; I3 1.64 -2.20 2.89; Al(s) -1.55 -0.36 0.28; Al(s) 1.22 0.48 0.09; Al(s) 1.73 -2.52 0.14"}, "run_times": ["a search for a fragment's poses with the learned potential PET-MAD (93 atoms): 434 s on 16 vCPUs (Intel Xeon).", "relaxations with a learned potential, and not DFT (93 atoms): 14 s on one shared H100.", "rev-vdW-DF2 relaxation of a slab, 6 runs (90 to 93 atoms): 31 to 174 s each on 16 vCPUs (AMD EPYC, Intel Xeon).", "rev-vdW-DF2 single point on a slab, with a search for lower electronic states, 4 runs (90 to 93 atoms): 43 to 650 s each on 16 vCPUs (AMD EPYC, Intel Xeon).", "r²SCAN+rVV10 single point on a slab, with a search for lower electronic states, 2 runs (90 to 93 atoms): 135 to 173 s each on 16 vCPUs (AMD EPYC, Intel Xeon).", "optB88-vdW single point on a slab, with a search for lower electronic states, 2 runs (90 to 93 atoms): 32 to 65 s each on 16 vCPUs (AMD EPYC).", "RPBE single point on a slab, with a search for lower electronic states, 2 runs (90 to 93 atoms): 42 to 78 s each on 16 vCPUs (AMD EPYC, Intel Xeon).", "rev-vdW-DF2 force constants of an adsorbate by finite differences in the DFT code (93 atoms): 225 s on 16 vCPUs (AMD EPYC)."]}